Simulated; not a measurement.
{"formula": "Ca(N2H4)2(BH4)2", "space_group": "C2/m", "property": "large polarons", "method": {"name": "r²SCAN+rVV10, by Fröhlich's model and Feynman's solution of it, from the band masses, the Born charges and the vibrations at Γ, with the response to a field in r²SCAN", "program": "dft", "known_error": "In our tests on six simple semiconductors and halides, the electrons' coupling lay within 20% of the value that follows from measurements in five (listed by Devreese, arXiv:cond-mat/0004497) and was half of it in CuCl (whose measured phonon we took from memory), and holes, edges of d or f bands and compounds of Pb, Bi or Po weren't tested."}, "notes": ["Masses are in electron masses, at the polar phonons' energy from each band edge, and α is the Fröhlich coupling. The model leaves out short-range forces, which can trap a carrier whatever its α.", "Here k is in the reciprocal vectors of the cell that is given.", "The remaining notes are on the crystal's structure and ground state.", "The gap in r²SCAN+rVV10 is typically 20 to 30% too narrow, by our tests."], "caution": "Some of these results are doubtful; see the notes after them.", "values": {"electron_frohlich_coupling": 3.5, "electron_polaron_binding_meV": 159, "electron_polaron_mass_m_e": 2.2, "hole_frohlich_coupling": null, "hole_polaron_binding_meV": null, "hole_polaron_mass_m_e": null, "mean_longitudinal_polar_phonon_meV": 43}, "structure": {"cell": {"a": 9.799, "b": 8.539, "c": 4.561, "beta": 109.42}, "sites": [["Ca", "2a", 0, 0, 0], ["B", "4i", 0.2877, 0, 0.0165], ["N", "8j", 0.0479, 0.2095, 0.4087], ["H", "4i", 0.2923, 0, 0.7516], ["H", "4i", 0.4087, 0, 0.2072], ["H", "8j", 0.0456, 0.3181, 0.3124], ["H", "8j", 0.1493, 0.1949, 0.5643], ["H", "8j", 0.224, 0.118, 0.0556]], "relaxed_in": "r²SCAN+rVV10", "starting_structure": "a calculated one from the Materials Cloud three-dimensional crystals database, as copied in the data set Massive Atomic Diversity"}, "ground_state": {"method": "r²SCAN+rVV10", "program": "dft", "energy_above_hull_meV_per_atom": 180, "magnetic_order": "none"}, "notes_on_the_results": {"notes": ["ε∞ is 2.63 and ε₀ is 5.34, and 1/ε∞ − 1/ε₀, as a mean over directions, is 0.193. The longitudinal polar modes that screen most lie between 23 and 138 meV. One mean stands for them only roughly.", "Electrons, at the zone-boundary point k = (0, 0, 0.5): the conductivity mass is 0.83, and α uses ⟨√m⟩² = 0.93. Summed over the polar modes, α is 3.50, and with a mean phonon of 43 meV the length √(ħ/2mω) is 9.7 Å. The polaron is bound by 159 meV, and its mass is 2.2. With the band's anisotropy, the coupling is taken to add to the polaron's mass as α = 4.17 would in a round band. By direction and band, the masses run from about 0.44 to 2.1 or more, so one mass stands for them only roughly. Another valley at Γ, 0.09 eV further from the gap, is left out.", "Holes, at a point near k = (0.29, 0, −0.33): the conductivity mass is 2.1, and α uses ⟨√m⟩² = 2.2. Summed over the polar modes, α is 5.37, and with a mean phonon of 43 meV the length √(ħ/2mω) is 6.4 Å. The polaron is bound by 250 meV, and its mass is 11. With the band's anisotropy, the coupling is taken to add to the polaron's mass as α = 5.55 would in a round band. The polaron's mass is unsure, since at so strong a coupling it rises steeply with any error in α, and the carrier may trap itself. None of these numbers for the holes counts as a value, since in r²SCAN+rVV10 another valley at a point near k = (0.02, 0.32, −0.49), or a flat stretch of the band, lies within 0.05 eV of their edge, and the model leaves that out.", "The lowest vibration at Γ, at 55 cm⁻¹, is too near zero to tell whether the crystal would distort."]}, "run_times": {"this_property": ["r²SCAN+rVV10 finite-difference Γ-point phonons with their ground state (23 atoms, 60 k-points): 52 s on 16 vCPUs (AMD EPYC).", "r²SCAN DFPT permittivity and Born charges with their ground state (23 atoms, 60 k-points, further k-points of its own for the field's response): 10 s on 16 vCPUs (AMD EPYC).", "r²SCAN+rVV10 single point with band energies, 6 runs (23 atoms, 60 k-points): from 5 s (bands at 22 k-points) to 8 s (bands at 197 k-points) on 16 vCPUs (AMD EPYC), summing to 37 s.", "r²SCAN+rVV10 single point with band energies, 2 runs (23 atoms, 60 k-points): 7 s (bands at 6 k-points) and 15 s (bands at 1 k-point) on 4 vCPUs (Intel Xeon).", "Together these used 28 vCPU-minutes."]}}